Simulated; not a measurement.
{"property": "binding of a point defect to a dislocation", "host": "C", "host_structure": "diamond-cubic", "dislocation": "90° Shockley partial", "burgers_vector": "1/6⟨112⟩, 1.45 Å long", "line": "⟨110⟩", "glide_plane": "{111}", "form": "glide set, with the double-period reconstruction", "defect": "interstitial C", "series": ["Interstitials at the 90° Shockley partial (double period) in diamond, by defect", "Interstitial C at the dislocations of diamond, by dislocation", "Interstitial C at the 90° Shockley partial (double period) in diamond-cubic elements, by host"], "definition": "The defect's energy in the perfect crystal less that at its best place found at the core, each over the same cell without it, so that a positive value means attraction. The defect is defined by the atoms added and removed, and may take any shape. The main value has the Fermi level at the middle of each method's own gap, and on each side the charge that HSE06 makes stable there, among those found. The cores' own bands keep their filling.", "cell": "A periodic cell of 576 atoms, 10.1 Å long along the line, has two straight dislocations of opposite sign, joined by a ribbon of intrinsic stacking fault. Each lies 12 Å from the nearest other, and the cell was strained to cancel its mean stress, except along the line. One dislocation takes the defect.", "method": "Plane-wave PAW DFT in our DFT code, at 0 K, with no vibrations or spin–orbit coupling. Every run has a cutoff of 330 eV (the middle of its fade, and below the program's default for many elements) and Gaussian smearing of 0.01 eV. r²SCAN relaxed the structures, at its own lattice. The values in HSE06 and a dielectric-dependent r²SCAN hybrid (17.3% exact exchange, which is 1/ε∞ in r²SCAN) are single points on those. Each supercell's energy follows our DFT code's search for lower electronic states, magnetic ones included. The reference is a perfect supercell of 576 atoms with the same length along the line. Forces are under 0.02 eV/Å, at the k-point (¼, ¼, ¼). Charged cells have Kumagai and Oba's correction, with r²SCAN's static permittivity (a mean of 5.8), and the two cells are aligned by the potential at the atoms farthest from the cores. A charge counts only where our own test finds its carriers bound to the defect, and not spread through the cell or along a core. A carrier that only a hybrid's own relaxation would trap is missed.", "search": "At the core the learned potential PET-MAD made 96 relaxations, from unlike hollows and other places and from random leaps. At each charge of the main search another learned potential relaxed 76 starts. DFT relaxed 13 structures: the lowest of those, and at other charges its own lowest. The perfect crystal was searched likewise, with 5 in DFT.", "known_errors": "This kind of calculation missed its small check against measurements. In Si, r²SCAN binds neutral O 44% and neutral B 90% more strongly than measured, and neutral Au 53% more weakly, though measurements average over sites. A weaker check of sites, mostly against images of nitride alloys, passed with 9 of 10: in eight cases in GaN, AlN and diamond (four from one experiment) r²SCAN puts the solute on the observed side of the core, as its size alone would, and in GaN it picks the dislocation that gathers more Al, but not the one that gathers more Mg. Binding energies in other hosts, and the charge levels, are unchecked. In 15 repeats, a cell with 1.8 times the atoms changed r²SCAN's binding by 0.025 eV (3%) on average, and by up to 0.08 eV (20%) for a charged dopant in GaAs. In 5, a longer line changed it by 0.016 eV (1%) on average. In 29 random cases, two searches from different seeds, one twice as wide and neither with exchanges of atoms, gave main values within 0.05 eV in 25. For a vacancy and an interstitial in SiC they differed by 0.6 and 0.7 eV (19 and 66%). In 6 cases the energy at some charge differed by over 0.1 eV, so the other charges and the levels are less sure. On 67 bindings in 14 semiconductors, r²SCAN in VASP differed by 0.024 eV (2%) on average, and at most by 0.18 eV (43%), for Cu in InP. That leaves out five in which VASP ended in another spin state, and those in which it gave no value. In 58 tests of r²SCAN, PBEsol and RPBE on small cells, these settings gave forces within 0.5% of those at 600 eV with the default cores.", "doubts": ["Some of these results are doubtful; see the notes after them."], "charge": {"at_the_core": 0, "in_the_perfect_crystal": 0}, "binding_energy_eV": {"r²SCAN": 7.32, "HSE06": 7.3, "dielectric-dependent r²SCAN hybrid": 7.43}, "agreement": "All find attraction. They span 0.13 eV, or 2% of their mean size.", "by_charge": {"+2": {"r²SCAN at the core": "3 C at 0.71–1.30 Å from the defect's middle, 0.0 μB, but not stable while the clean core is neutral, so the core itself may hold these carriers", "r²SCAN in the perfect crystal": "leaves holes in a band"}, "+1": {"r²SCAN at the core": "3 C at 0.70–1.35 Å from the defect's middle, 1.0 μB", "r²SCAN in the perfect crystal": "4 C at 0.64–1.72 Å from the defect's middle, 1.0 μB", "binding_eV": {"r²SCAN": 7.56, "HSE06": 7.54}}, "0": {"r²SCAN at the core": "3 C at 0.83–1.55 Å from the defect's middle, 0.0 μB", "r²SCAN in the perfect crystal": "2 C at 0.65 Å from the defect's middle, 0.0 μB", "binding_eV": {"r²SCAN": 7.32, "HSE06": 7.3}}, "−1": {"r²SCAN at the core": "3 C at 0.69–1.56 Å from the defect's middle, 1.0 μB", "r²SCAN in the perfect crystal": "4 C at 0.64–1.72 Å from the defect's middle, 1.0 μB", "binding_eV": {"r²SCAN": 8.23, "HSE06": 8.21}}, "−2": {"r²SCAN at the core": "3 C at 0.69–1.50 Å from the defect's middle, 0.0 μB", "r²SCAN in the perfect crystal": "3 C at 0.64–1.72 Å from the defect's middle, 0.0 μB, and metastable, as freeing carriers to a band gains 0.33 eV"}}, "charge_levels": {"about": "Transitions between the charges that count, in eV above the perfect crystal's valence edge, so with no shallow, hydrogen-like ones. HSE06 has only the charges that r²SCAN makes stable, or nearly so, in or near its gap, at the core or in the crystal. The core's are given only within the window in which the clean core stays neutral, as judged by the clean array's bands and by opening a bond to trap two carriers.", "r²SCAN": {"crystal's_gap": 4.38, "in_the_perfect_crystal": {"+1/0": 0.61, "0/−1": 3.69}, "window": [0.01, 3.88], "at_the_core": {"+1/0": 0.84, "0/−1": 2.78}, "binding_eV_with_the_Fermi_level_at_the_window's_ends": [7.56, 8.23]}, "HSE06": {"crystal's_gap": 5.29, "in_the_perfect_crystal": {"+1/0": 1.13, "0/−1": 4.22}, "window": [0.01, 4.81], "at_the_core": {"+1/0": 1.37, "0/−1": 3.31, "−1/−2": 4.53}, "binding_eV_with_the_Fermi_level_at_the_window's_ends": [7.54, 8.49]}}, "by_place": {"about": "r²SCAN's binding at each unlike place that it relaxed, with the charge 0 there and in the perfect crystal.", "columns": ["x from the core's middle (Å)", "y", "the clean site's volume (% over the crystal's)", "nearest atoms", "binding (eV)"], "rows": [[0.0, -0.3, 2.2, "3 C at 0.83–1.55 Å from the defect's middle", 7.32], [0.0, -0.1, 3.5, "3 C at 0.70–1.50 Å from the defect's middle", 7.32], [0.1, -0.3, 3.7, "3 C at 0.60–1.66 Å from the defect's middle", 7.15]]}, "structures_in_r²SCAN": {"about": "Of the main states. Atoms are given in Å from the middle of the defect, with z along the line, and at the core y normal to {111}. The crystal's nearest neighbours are 1.54 Å apart. An interstitial's clean site is the six nearest atoms of the clean cell.", "clean_core": {"period_ang": 5.03, "in_5.03_ang_of_line": {"rings_of_3_4_5_or_7_atoms": {"5": 4, "7": 8}, "atoms_without_their_four_usual_neighbours": {}}, "shortest_and_longest_bonds_ang": {"C–C": [1.48, 1.71]}, "least_and_greatest_bond_angle_deg": [94, 133]}, "at_the_core": {"ang_from_the_core's_middle": 0.3, "side": "level with its middle", "clean_site's_Voronoi_volume_percent_over_the_crystal's": 2.2, "electron's_potential_energy_at_the_clean_site_over_the_far_atoms'_eV": -0.01, "nearest_atoms": "3 C at 0.83–1.55 Å from the defect's middle", "host_atoms_that_moved_over_0.3_bonds": 5, "moment_added_to_the_cell_muB": 0.0, "atoms": ["C 0.48 -0.45 -0.50", "C 0.58 0.18 0.87", "C -0.36 0.17 -1.50", "C -0.37 -0.50 1.75", "C 0.15 -1.94 -0.28", "C 0.22 1.73 1.02", "C -1.84 -0.46 1.15", "C -0.04 1.72 -1.48", "C 2.04 -0.30 1.09", "C -1.83 -0.30 -1.44", "C -0.68 2.25 -0.19", "C 1.96 -0.45 -1.30", "C -2.42 0.20 -0.15", "C 2.71 0.20 -0.17", "C -1.30 -2.39 -0.23", "C 0.06 -0.46 -2.71", "C 0.79 -2.46 1.00"]}, "in_the_perfect_crystal": {"nearest_atoms": "2 C at 0.65 Å from the defect's middle", "host_atoms_that_moved_over_0.3_bonds": 1, "moment_added_to_the_cell_muB": 0.0, "relaxation_volume_from_the_cell's_pressure_ang3": 10.9, "atoms": ["C -0.27 -0.38 -0.45", "C 0.27 0.38 0.45", "C -0.85 0.44 -1.44", "C -0.70 0.65 1.44", "C -0.07 -1.73 -0.13", "C 1.61 0.64 0.13", "C 2.16 0.01 -1.21", "C 0.71 -2.04 1.22", "C -2.14 0.02 1.25", "C -0.73 2.01 -1.24", "C -0.03 -0.02 -2.61", "C 0.01 0.04 2.61", "C -1.51 -2.15 -0.04", "C 1.52 2.14 0.04", "C 0.72 -2.15 -1.33", "C 2.27 0.04 1.33", "C -2.27 -0.02 -1.34", "C -0.73 2.15 1.34"]}}, "notes_on_the_results": {"doubts": ["Atoms over two bonds from the defect moved by up to 0.6 Å, so the core has shifted or been rebuilt, and the value holds for one defect in each 10 Å of line."]}, "run_times": ["r²SCAN relaxation of the host alone in the dipole's cell, with a search for lower electronic states, in our DFT code (576 atoms): 310 s on 8 vCPUs (AMD EPYC).", "a search of a defect's sites and shapes, with the learned potential PET-MAD, 2 runs (576 atoms): 560 to 986 s each on 16 vCPUs (AMD EPYC).", "r²SCAN relaxation of the defect in the dipole's cell, with a search for lower electronic states, in our DFT code, 13 runs (577 atoms): 14 to 42 s each on one H100.", "relaxations with a learned potential, and not DFT, 10 runs (577 atoms): 12 to 45 s each on one shared H100.", "HSE06 single point of the defect in the dipole's cell, with a search for lower electronic states, in our DFT code, 5 runs (577 atoms): 22 to 27 s each on one H100.", "HSE06 single point of the host alone in the dipole's cell, with a search for lower electronic states, in our DFT code (576 atoms): 22 s on one H200.", "r²SCAN relaxation of carriers that the clean core traps, in the dipole's cell, with a search for lower electronic states, in our DFT code, 2 runs (576 atoms): 314 to 429 s each on 8 vCPUs (AMD EPYC).", "dielectric-dependent r²SCAN hybrid single point of the defect in the dipole's cell, with a search for lower electronic states, in our DFT code (577 atoms): 32 s on one H100.", "dielectric-dependent r²SCAN hybrid single point of the host alone in the dipole's cell, with a search for lower electronic states, in our DFT code (576 atoms): 29 s on one H100.", "r²SCAN relaxation of the host alone in the perfect supercell, with a search for lower electronic states, in our DFT code (576 atoms): 261 s on 8 vCPUs (AMD EPYC).", "r²SCAN relaxation of the defect in the perfect supercell, with a search for lower electronic states, in our DFT code, 5 runs (577 atoms): 15 to 47 s each on one H100.", "HSE06 single point of the defect in the perfect supercell, with a search for lower electronic states, in our DFT code, 4 runs (577 atoms): 22 to 43 s each on one H100.", "HSE06 single point of the host alone in the perfect supercell, with a search for lower electronic states, in our DFT code (576 atoms): 25 s on one H200.", "dielectric-dependent r²SCAN hybrid single point of the defect in the perfect supercell, with a search for lower electronic states, in our DFT code (577 atoms): 27 s on one H100.", "dielectric-dependent r²SCAN hybrid single point of the host alone in the perfect supercell, with a search for lower electronic states, in our DFT code (576 atoms): 42 s on one H200."]}